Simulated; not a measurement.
{"formula": "CdCrF6", "space_group": "R-3", "property": "relaxed structure and formation energy", "method": {"name": "r²SCAN+U (U = 1 eV on Cr)", "program": "dft", "known_error": "On oxides and halides with a U in our tests, it missed measured formation enthalpies by 0.03 eV per atom and volumes by 1% on average. Its competing phases and elements may have used any of our builds. Put on one zero, their energies agreed within 0.13 meV per atom in nine of ten, but about one magnetic run in fifty ended in another state."}, "notes": ["The hull is built from a list of measured and predicted phases of these elements, in the same method. Most of those were relaxed by a learned potential and then loosely by DFT, which in a few left the potential's cell as it was.", "The energies of the metals with a U, and of O₂, F₂ and Cl₂, each have a shift that is fitted to measured formation enthalpies.", "In our tests on fluorides of Cr and Co, the method favoured the metal's higher valence by about 0.2 eV per metal atom, which bears on the energy above the hull.", "The formation energy is relative to hcp Cd, Cr's fitted energy and F₂'s fitted energy.", "Our list of phases has no other structure of this formula, so none was compared.", "In our tests on five chlorides and bromides, the gap in r²SCAN with a U was up to 1.5 eV too narrow. We have tested no fluoride, whose gap may be several eV too narrow.", "r²SCAN+U can choose the wrong magnetic order, or give one to a crystal that really has none."], "caution": "Some of these results are doubtful; see the notes after them.", "structure": {"cell": {"a": 5.117, "c": 14.096}, "sites": [["Cd", "3a", 0, 0, 0], ["Cr", "3b", 0, 0, 0.5], ["F", "18f", -0.0015, 0.2898, 0.4247]], "relaxed_in": "r²SCAN+U (U = 1 eV on Cr)", "before_relaxation": {"source": "a measured one from the Crystallography Open Database", "space_group": "R-3", "cell": {"a": 5.14, "c": 14.075}, "sites": [["Cd", "3a", 0, 0, 0], ["Cr", "3b", 0, 0, 0.5], ["F", "18f", 0, 0.295, 0.425]]}}, "values": {"formation_energy_eV_per_atom": -2.602, "energy_above_hull_meV_per_atom": 0, "band_gap_eV": 1.08, "gap_is_direct": false, "least_direct_gap_eV": 1.12, "density_g_per_cm3": 4.34, "volume_Å3_per_atom": 13.32, "magnetic_order": "ferromagnetic", "kind_of_order_is_decided_in_this_method": false, "net_moment_μB_per_formula_unit": 2.0, "dimensions_of_bonding": 3, "is_polar": false, "nearest_neighbours_Å": {"Cr–F": 1.83, "Cd–F": 2.23}, "neighbours": {"Cd": "6 F at 2.23 Å [CdF₆ octahedron]", "Cr": "6 F at 1.83 Å [CrF₆ octahedron]", "F": "1 Cr at 1.83 Å and 1 Cd at 2.23 Å (Cr–F–Cd 137°)"}, "shortest_distances_of_other_pairs_Å": {"Cd–Cr": 3.77}, "lowest_mixture_of_other_formulas": [{"formula": "CrF4", "space_group": "C2/c", "share_of_atoms": 0.625, "formation_energy_eV_per_atom": -2.607, "structure_is_from": "the Materials Project"}, {"formula": "CdF2", "space_group": "Fm-3m", "share_of_atoms": 0.375, "formation_energy_eV_per_atom": -2.509, "structure_is_from": "the Materials Project"}], "energy_above_that_mixture_meV_per_atom": -32}, "measured": ["Measured at an unlisted temperature: a = 5.140 Å and c = 14.075 Å (Siebert and Hoppe, Zeitschrift für anorganische und allgemeine Chemie 391, 126, 1972; COD 1525283). The relaxed volume is 0.8% smaller. In the measured cell, the relaxed fractional coordinates put every atom within 0.03 Å of its measured place.", "Measured: volume 13.42 Å³/atom (diffraction)."], "notes_on_the_results": {"notes": ["DFT reaches this structure both by itself and after a learned potential has taken the relaxation's first steps. No distortion of lower symmetry was looked for, except any that an order of spins or orbitals brings, so the crystal may be unstable against one.", "The lowest orders that were compared lie within 1 meV per magnetic atom of each other, so in this method the crystal would order only below about 10 K, if at all, unless other pairs of spins couple more strongly.", "Through its 6 F, Cd shares corners with 6 Cr. Through its 6 F, Cr shares corners with 6 Cd.", "The relaxed crystal is itself among the listed phases, one from the Materials Project, and the Materials Project or the COD lists a sample in its space group.", "The magnetic order is undecided, since the lowest states are too close to rank with confidence.", "The gap depends on the order: in r²SCAN+U and on the same k-points, another state, with opposed spins and no net moment, has a gap that is 0.11 eV wider.", "Occupations of the d shells' natural orbitals, out of 1 for each spin, with U = 1 eV on Cr: Cr, majority 0.96 × 2, 0.33 × 2, 0.28 and minority 0.28 × 2, 0.19, 0.14 × 2.", "The electrons with a U may settle in several states, and this is the lowest that a search found in this cell.", "The band gap is indirect, from the zone-boundary point k = (0, 0.5, 1) to Γ. Both edges of the gap belong to the majority spin. The least direct gap within one spin lies at Γ. Here k is in the reciprocal axes of the conventional cell."]}, "run_times": {"relaxation_and_ground_state": ["r²SCAN+U single point, 12 runs: from 4 s (8 atoms, 98 k-points, spin-polarised) to 16 s (8 atoms, 432 k-points, spin-polarised) on 4 vCPUs, summing to 76 s.", "r²SCAN+U single point, 4 runs (spin-polarised): from 5 s (16 atoms, 54 k-points, light settings) to 28 s (16 atoms, 256 k-points) on 16 vCPUs (AMD EPYC), summing to 52 s.", "r²SCAN+U search for the lowest filling of the orbitals, 3 runs (8 atoms, 25 k-points, spin-polarised, light settings): 4 to 18 s each on 4 vCPUs (AMD EPYC), summing to 38 s.", "r²SCAN+U relaxation, 2 runs (8 atoms, spin-polarised): 8 s (4×4×4 k-mesh, 4 steps) and 13 s (98 k-points, 8 steps) on 4 vCPUs (Intel Xeon).", "r²SCAN+U single point with band energies, 2 runs (8 atoms, 8×8×8 k-mesh, spin-polarised): 7 s (bands at 90 k-points) and 10 s (bands at 10 k-points) on 16 vCPUs (AMD EPYC).", "Together these used 27 vCPU-minutes."]}}